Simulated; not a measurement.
{"film": "amorphous In–Zn oxide (In:Zn = 2:1)", "defect": "one F in place of an O", "series": "F atoms in place of O in amorphous In–Zn oxide (In:Zn = 2:1), from site to site", "method": "Plane-wave PAW DFT in our DFT code, at the one k-point (¼, ¼, ¼) and at the film's own fixed lattice. r²SCAN found the structures, with the middle of a smooth cutoff at 330 eV in the searches and then at 540 eV. HSE06, DD-PBE0 and HISS are single points at those structures, at 510 eV. DD-PBE0 has 1/ε∞ = 0.246 of exact exchange, by the film's calculated ε∞, and HISS is a double range-separated hybrid. An even number of electrons was relaxed without spin, and then tested for a lower magnetic state in r²SCAN, but not in the hybrids. \"HSE06, relaxed\" is no single point, but has each structure converged again in HSE06. At each charge DFT relaxed starting structures about the site. Where a first round of those gave a form of the wanted sort, with an even number of electrons, a learned potential proposed more. The lowest form of that sort was taken, which needn't be the lowest in the cell. Where hops were searched, it then settled, step by step, into any lower minimum that it reaches with its charge kept, either over less than 0.2 eV or, if that minimum is no hop away, by a way no higher than its lowest hop. The film wasn't annealed about it. At +1 it's the ion F⁻ at the chosen O's site, or within 2.5 Å of it. At −1, r²SCAN searched for a form that traps two further electrons on metals, of which one lies within 4.2 Å of that site or of the ion. Where there is none, or the level (+1/−1) lies over the conduction edge, it's a shallow donor as far as this search shows, and any such trap is at most metastable. Its starts had the ion at or beside its site, so that form and level are for an ion that has had no time to diffuse away. Parting into a neutral vacancy and a distant ion is often lower, and is estimated apart, where both were calculated. That adds the vacancy's formation energy to that of the added ion that is its cell's lowest in r²SCAN, with no interaction or barrier. Charge 0 wasn't searched, since all three traps of one electron that we tested gave it to the band in a larger cell. A formation energy has the Fermi level at the same method's conduction edge, counts F from ½F₂ and O from ½O₂ at rest, and has Kumagai and Oba's correction for a charge's images. A level (q/q′) is the Fermi level at which those charges' lowest forms tie. Unless they say otherwise, levels are counted from the same method's conduction edge in the perfect cell, with its atoms at rest, so a positive one is in the band. The valence edge is that cell's highest filled level, and a level under it means that the holes would rather be in the band. Two charges' forms may lie at different places, and what is calculated from both then includes the energy of that move. The edges are from a 2×2×2 mesh through Γ. Electrons that spread over more than a quarter of the atoms are the band's, and give no value. Atoms' charges and spins, lengths and harmonic wavenumbers are r²SCAN's, the last with all but the defect's own atoms held. A free energy adds the ideal gases, those atoms' modes and an O₂'s spin states, less the chosen O's three modes for each O of the film that those atoms include or replace, and no other change in the film's vibrations or edges. To see whether the glass itself had relaxed, each of r²SCAN's forms was undone and relaxed, which can miss a gain. A form one hop away wasn't, and may include one. It's the end of a hop that was recorded, and others may end lower. In, Ga and Zn count as bonded to O, F or N within 2.65, 2.35 and 2.5 Å, and to Cl within 0.35 more. Two anions are bonded within 2.1 Å, or 2.3 with Cl. A metal's count of O leaves out an added O₂. Its bond to O is broken or made if it passes that length by 0.15 Å on both sides. Coordinates are in Å from the middle of the defect's anions, or from the O that has most of a lone hole, as are a form's distances to the chosen site and to other forms. The film's change leaves out any atom that is added or taken out, with its bonds.", "film's_making": "The film is modelled by 8 cubic, periodic and stoichiometric cells of 168 atoms, with no surface and no hydrogen of their own. A learned potential cooled each from a melt, at 30 K/ps from 1,900 to 700 K, at no pressure. Most compositions were cooled more slowly, but those like this one then tend to crystallise. r²SCAN relaxed the cells to zero pressure, though a cube keeps a shear stress of about 1 GPa, and aged them: it put a vacancy (neutral, and +2) or a proton at each O, or a hydride beside each metal atom, relaxed, undid that and relaxed again, and kept any form that was over 0.04 eV lower with no O–O or metal–metal bond. A wider search can still find lower ones. A sputtered or ALD film isn't made so, and its structure may differ.", "known_errors": "At 30 sites of ten such defects in three compositions, r²SCAN's search was repeated with up to twice the starts and other random shakes. Of their 55 forms, 51 kept their energy within 0.05 eV. The other four differed by 0.3 to 0.5 eV (20 to 35% of r²SCAN's mean gap), two each way, so a search can miss a lower form. The two that fell were among the five traps beside F or Cl, so the level (+1/−1) may well be too high, there by 0.15 eV. In cells four times as large, relaxed again in r²SCAN at the lower cutoff and with no new search, 55 formation energies moved by 0.13 eV, and 39 levels by 0.12 (root mean squares; both about 9% of that gap). Those of charged added O, of two holes and of two trapped electrons moved by up to 0.5. At the same structures, 16 r²SCAN levels differed in VASP by 0.04 eV, and 47 formation energies by 0.08 (root mean squares; 3 and 6% of that gap). From each method's conduction edge, 27 two-electron levels of added O, and of N, F or Cl in an O's place, lay on average 0.60 eV higher in r²SCAN than in the RPA with G₀W₀'s edge, and 0.42 higher in HSE06 (20 and 14% of G₀W₀'s gap). DD-PBE0's and HISS's differed from the RPA's by 2 and 4% of it (root mean squares).", "lab_check": "No energy or level of this defect in an amorphous film was compared with a measurement, so those and their trends with composition are unchecked. In crystals, the enthalpies of making ZnF₂ and GaF₃ from their metals' oxides and F₂, with O₂ given off, were compared with measured ones, at 298 K and with r²SCAN's harmonic modes. HSE06's were 2.5% off (0.05 eV for each F; a root mean square), within our bar of 0.2 eV, r²SCAN's and DD-PBE0's 3%, and HISS's 6%. In crystalline In₂O₃ and ZnO, r²SCAN's search found no form that traps further electrons. That agrees with measured films of In₂O₃ and (Mg,Zn)O, in which F is a shallow donor, though most of their F gives no carrier. HSE06's gap of amorphous InGaZnO₄ is 21% under measured ones, and DD-PBE0's and HISS's are 8 to 9% over.", "cell": {"atoms": "In48 Zn24 O96", "side_Å": 13.03, "film's_density_g/cm³": 6.48}, "site": "cell 3, site 147 (In3Zn), an O that was chosen at random, apart from its cell's others", "that_O_in_the_perfect_film": {"its_metals_(and_how_many_O_each_has)": "In at 2.09 Å (5 O), In at 2.22 Å (6 O), In at 2.25 Å (6 O), Zn at 2.47 Å (4 O)", "Bader_charge_e": -1.28, "electron's_potential_energy_over_the_mean_at_O_eV": -0.12, "atoms_within_3.5_Å_of_it_xyz": "O 0.00 0.00 0.00; In 0.14 -1.75 1.14; In 2.19 0.06 -0.35; In -0.32 2.10 0.74; Zn -2.28 0.18 -0.93; O -1.56 1.92 -1.04; O 1.41 1.60 -1.79; In -0.13 -1.38 -2.49; O 2.11 -1.16 1.64; O -0.19 -2.86 -0.69; O 1.00 1.55 2.45; O 1.93 -1.11 -2.15; O -1.49 -1.47 2.41; O -2.31 -1.40 -1.96"}, "cell's_gap_eV": {"r²SCAN": 0.89, "HSE06": 1.87, "DD-PBE0": 2.52, "HISS": 2.75, "HSE06, relaxed": 1.94}, "calculated_static_permittivity_in_the_correction": 14.2, "charges": [{"charge": "+1", "starting_structures": "25", "it_is": "a fluoride ion", "its_anions": [{"atom": "F", "its_metals_(and_how_many_O_each_has)": "In at 2.20 Å (4 O), In at 2.28 Å (5 O), In at 2.34 Å (5 O)", "Bader_charge_e": -0.81}], "from_the_chosen_site_Å": 0.18, "film's_change": {"furthest_move": "In by 0.71 Å", "move_over_0.5_Å": "2 In", "bonds_broken": "2 In–O", "bonds_made": "2 In–O and 1 Zn–O"}, "atoms_within_3.5_Å_xyz": "F 0.00 0.00 0.00; In 0.20 -1.97 0.96; In -0.41 2.15 0.64; In 2.29 -0.03 -0.49; O -1.54 1.81 -1.13; O 2.01 -1.09 1.42; O 1.35 1.48 -1.86; O -0.33 -2.68 -0.91; O 0.93 1.56 2.28; In -0.25 -1.42 -2.67; Zn -2.65 0.29 -1.46; O -1.47 -1.54 2.20; O 1.84 -1.17 -2.24", "its_own_atoms'_wavenumbers_cm⁻¹": [378, 224, 205], "formation_energy_eV": {"r²SCAN": -1.84, "HSE06": -1.7, "DD-PBE0": -1.42, "HISS": -1.37, "HSE06, relaxed": -1.68}, "of_which_the_images'_correction_in_r²SCAN_eV": 0.07, "to_add_for_a_free_energy_eV": {"against": "1 bar of F₂ and 0.2 bar of O₂", "100 °C": -0.05}}, {"charge": "−1", "starting_structures": "37, of which 37 shared their charge with a band, or had no bond to hold it", "no_form": "r²SCAN found none here, and the hybrids weren't tried."}], "levels_from_the_conduction_edge_eV": "None was found: in r²SCAN no form kept further electrons at the defect, so there it's probably a shallow donor.", "formation_energy_of_this_site's_bare_vacancy,_before_any_settling_elsewhere,_by_charge_eV": {"+2": {"r²SCAN": 1.24, "HSE06": 1.18, "DD-PBE0": 1.78, "HISS": 2.02, "HSE06, relaxed": 1.24}, "0": {"r²SCAN": 3.07, "HSE06": 2.69, "DD-PBE0": 2.72, "HISS": 3.02, "HSE06, relaxed": 2.63}}, "energy_of_filling_it_from_½F₂,_with_electrons_at_the_conduction_edge_eV": {"from charge 0 to +1": {"r²SCAN": -4.91, "HSE06": -4.39, "DD-PBE0": -4.13, "HISS": -4.39, "HSE06, relaxed": -4.31}, "from charge +2 to +1": {"r²SCAN": -3.08, "HSE06": -2.89, "DD-PBE0": -3.19, "HISS": -3.39, "HSE06, relaxed": -2.91}}, "if_it_parts_into_that_vacancy_and_a_distant_ion": {"added_ions_compared_in_this_cell": 2, "formation_energy_of_the_lowest_at_−1_eV": {"r²SCAN": -3.25, "HSE06": -3.2, "DD-PBE0": -3.5, "HISS": -3.93, "HSE06, relaxed": -3.23}, "its_sum_with_the_neutral_vacancy's_eV": {"r²SCAN": -0.18, "HSE06": -0.51, "DD-PBE0": -0.78, "HISS": -0.92, "HSE06, relaxed": -0.6}, "level_(+1/−1)_with_that_sum,_from_the_conduction_edge_eV": {"r²SCAN": 0.83, "HSE06": 0.6, "DD-PBE0": 0.32, "HISS": 0.23, "HSE06, relaxed": 0.54}, "note": "The bare vacancy is shallow in r²SCAN, so the band may take its electrons."}, "notes": ["At charge +1, the film doesn't go back once the defect is undone, but in r²SCAN stays 0.07 eV over where it began."], "note_on_the_runs": "A run of rough relaxations has up to four, with the time of all and the steps of the longest.", "run_times": ["rough r²SCAN relaxations of a search, in our DFT code, 26 runs (168 atoms): 55 to 1,354 s each on 4 vCPUs (AMD EPYC, Intel Xeon).", "relaxations with a learned potential, and not DFT (168 atoms): 6 s on one shared H100.", "r²SCAN relaxation and single point, in our DFT code, 3 runs (168 atoms): 217 to 327 s each on 8 vCPUs (AMD EPYC).", "single points in HSE06, DD-PBE0, HISS, with the search for lower states, in our DFT code (168 atoms): 41 s on one H100.", "HSE06 relaxation and single point, in our DFT code (168 atoms): 23 s on one H100.", "r²SCAN force constants by finite differences, in our DFT code, 2 runs (168 atoms): 161 to 275 s each on 8 vCPUs (AMD EPYC, Intel Xeon).", "the molecule F₂ in each method, with its modes, in our DFT code (2 atoms): 208 s on 8 vCPUs (AMD EPYC 9755).", "the molecule O₂ in each method, in our DFT code (2 atoms): 246 s on 8 vCPUs (AMD EPYC).", "single points in HSE06, DD-PBE0, HISS, with the search for lower states, in our DFT code (168 atoms): 38 s on one H200.", "HSE06 relaxation and single point, in our DFT code (168 atoms): 24 s on one H200.", "single points in r²SCAN, HSE06, DD-PBE0, HISS, with the search for lower states, in our DFT code (168 atoms): 136 s on one H200.", "single points in HSE06, with the search for lower states, in our DFT code (168 atoms): 44 s on one H200."]}